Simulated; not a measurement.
{"formula": "Sc2MgPt2", "space_group": "Immm", "property": "optical response and colour of a metal", "method": {"name": "r²SCAN", "program": "dft", "known_error": "In our tests on 21 metals, its reflectance near 633 nm missed the measured one by 4 percentage points in the median, but by 19 to 28 in copper, TiN and AuAl₂, and in an earlier test by 38 in VN."}, "notes": ["The spectrum is that of independent particles, without local fields or spin–orbit coupling. The free electrons' damping isn't calculated, but taken as 0.1 eV. The transitions between bands are smeared by 0.1 eV, and their lifetimes, which would smooth peaks and dips, are left out.", "A reflectance is a flat surface's at normal incidence, and the colour is that of its mirror reflection in daylight. They and ε are means over polarisations. The film is free-standing and has that mean ε, and the sunlight is AM1.5G. The sphere is far smaller than the wavelength, and a value for a range is a mean over photon energy. The dip is the lowest clear local minimum from 390 to 750 nm, and its place is only rough.", "The lowest plasmon is taken as the first energy at which ε₁ rises through zero with an ε₂ under 2, or under 5 if that zero is sharp. The strongest peak of energy loss can lie far higher. Over 8 eV ε₁ often grazes zero, so the plasmon can be many eV wide, and another zero could have counted. Its energy hasn't been tested against measurement."], "caution": "The crystal's structure or ground state is in some doubt; see the notes after the results.", "structure": {"cell": {"a": 4.351, "b": 5.652, "c": 7.653}, "sites": [["Sc", "4i", 0, 0, 0.2998], ["Mg", "2b", 0, 0.5, 0.5], ["Pt", "4g", 0, 0.2666, 0]], "relaxed_in": "r²SCAN", "starting_structure": "a calculated one from the Alexandria database"}, "values": {"unscreened_plasma_energy_of_free_electrons_eV": 4.28, "least_unscreened_plasma_energy_over_polarisations_eV": 2.9, "polarisation_of_plasmon_and_onset": "along a", "lowest_plasmon_eV": 12.0, "interband_onset_eV": null, "reflectance_percent": {"450 nm": 41, "550 nm": 45, "633 nm": 52, "650 nm": 54}, "permittivity_at_633_nm": {"ε1": -1.8, "ε2": 14}, "dip_in_reflectance": {"wavelength_nm": 410, "reflectance_percent": 38}, "interband_ε2": {"0.5 eV": 31, "0.75 eV": 26, "1 eV": 28, "1.25 eV": 25, "1.5 eV": 19, "2 eV": 14, "3 eV": 9.4, "5 eV": 8.4}, "plasmonic_quality_−ε1/ε2_at_633_nm": 0.13, "colour_CIELAB": {"L*": 73, "a*": 6, "b*": 6, "C*": 8}, "sunlight_absorbed_by_an_opaque_piece_percent": 44, "daylight_through_a_10_nm_film_percent": 35, "width_of_hyperbolic_range_eV": 0.0, "absorption_of_a_small_sphere_in_water_um2_per_um3": {"400 to 700 nm": 20, "700 to 1350 nm": 6.1}, "mean_interband_ε2_from_800_to_2500_nm": 25}, "ground_state": {"method": "r²SCAN", "program": "dft", "energy_above_hull_meV_per_atom": 35, "magnetic_order": "none"}, "notes_on_the_results": {"notes": ["The free electrons' plasma energy is 4.28 eV (5.9 along a, 2.9 along b and 3.4 along c). The plasmon is given for light polarised along a, where the crystal conducts best. That polarisation's ε₁ first rises through zero at 2.34 eV, but with an ε₂ of 5.8 that is too damped to count as a plasmon. The lowest zero that is sharp, or has little loss, is the plasmon at 12.00 eV.", "Up to 8 eV, the mean ε₂ of the transitions between bands has a local peak of 13 at 3.6 eV. For light polarised along a, the ε₂ of the transitions between bands is already over 1 at 0.3 eV, the lowest energy that is looked at, so no onset is given. A clear window, in which it stays under 1 just above the plasmon, is looked for only where the plasmon lies under 5 eV.", "At 633 nm, depending on the polarisation, it reflects 53% along a, 56% along b and 49% along c, a contrast of 7 points.", "The absorption of a small sphere of it in water has no strong, clear peak between 0.5 and 5 eV, but rises to 60 μm² per μm³ by 5 eV. The sphere's plasmon needs ε₁ near −3.5 and a small ε₂.", "From 2.63 eV to 4.80 eV, ε₁ is negative for one polarisation and positive for another, and that is the widest of several such stretches. But to count as hyperbolic it has to be larger in size than ε₂ in both, and no such range is 0.05 eV wide. Within that stretch it comes nearest at 4.44 eV, where ε is 3.2 + 9.6i along a, −2.5 + 7.9i along b and −4.1 + 13i along c.", "The remaining notes are on the crystal's structure and ground state.", "Another structure of this formula, one from OQMD in space group P4/mbm, lies 15 meV per atom below the crystal."]}, "run_times": {"this_property": ["r²SCAN single point with independent-particle optics (5 atoms, 600 k-points, 83 bands, k·p interpolation between the k-points): 97 s on 4 vCPUs (Intel Xeon)."]}}